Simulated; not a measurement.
{"formula": "Cu2SO4", "space_group": "C2/c", "property": "phonon spectrum", "method": {"name": "harmonic phonons by finite displacements in r²SCAN", "program": "The DFT code for the forces and phonopy 4.13 for the interpolation, with our own scripts for the force constants and sums", "known_error": "In our tests of r²SCAN on insulators without moments, the highest optical frequency at Γ, without any longitudinal shift, was typically 1.3% from the measured one (91 crystals) and the entropy at 298 K 1.2% (62), with nine in ten within about 6 and 4%, but one soft polar mode was 30% too low."}, "notes": ["The force constants are from frozen waves at 6 distinct wavevectors, on a superlattice that is at least 9 Å across.", "The LO–TO splitting is from Born charges and ε∞ found by perturbation theory with r²SCAN.", "The optical frequencies at Γ are without the shift of the longitudinal modes.", "The sums over the modes are given whether or not the crystal survives to each temperature, and leave out anharmonicity and thermal expansion.", "An instability between the calculated wavevectors could be missed, as could a weak one to a uniform strain.", "The Debye temperature is that of a Debye spectrum with the same mean frequency, and can lie far from the usual one, which rests on the sound waves.", "The dispersion's lines are in the reciprocal axes of the conventional cell, and run from Γ up to the wave that doubles the primitive cell. A point with * is interpolated, which is least sure for the lowest branches, and can make a real mode imaginary. At ζ = 0 the longitudinal modes have their shift for that direction. On a superlattice under 10 Å across, a low mode with * can be off by half or more, as one was in our test of HfVGe. Here the interpolation may well make the lowest modes too soft.", "Wavevectors q are in the reciprocal axes of the conventional cell.", "The remaining notes are on the crystal's structure and ground state.", "r²SCAN binds monovalent Cu in oxides too weakly against divalent Cu and the metal, by about 0.1 eV for each Cu atom in our test against measurement. So it makes Cu₂O unstable against CuO and Cu, though the real one is stable.", "r²SCAN puts Cu's and Ag's filled d levels too high, so such a compound's gap is typically 0.8 to 1.5 eV too narrow, and can close."], "caution": "Some of these results are doubtful; see the notes after them.", "values": {"has_imaginary_modes": false, "highest_frequency_cm-1": 1145, "optical_frequencies_at_gamma_cm-1": [56, 63, 74, 84, 86, 102, 109, 124, 129, 136, 137, 141, 151, 154, 183, 283, 284, 291, 297, 395, 401, 459, 461, 512, 522, 551, 564, 627, 630, 634, 645, 938, 941, 1035, 1044, 1045, 1051, 1052, 1125], "highest_longitudinal_frequency_at_gamma_cm-1": 1145, "frequencies_at_zone_boundary_cm-1": {"q = (0, 0, 1/2)": [35, 35, 36, 36, 72, 72, 81, 81, 110, 110, 131, 131, 137, 137, 157, 157, 175, 175, 245, 245, 319, 319, 393, 393, 461, 461, 522, 522, 560, 560, 627, 627, 649, 649, 939, 939, 1037, 1037, 1053, 1053, 1124, 1124], "q = (1/2, 1/2, 0)": [35, 59, 61, 68, 69, 76, 77, 84, 110, 114, 122, 132, 137, 138, 143, 145, 179, 185, 265, 265, 304, 310, 391, 391, 455, 455, 521, 524, 557, 561, 625, 633, 641, 643, 938, 939, 1054, 1055, 1059, 1060, 1089, 1091], "q = (1, 0, 0)": [38, 39, 58, 60, 73, 82, 92, 97, 116, 126, 129, 129, 137, 138, 152, 153, 158, 180, 280, 280, 287, 293, 393, 403, 458, 461, 519, 533, 553, 575, 629, 630, 631, 636, 938, 938, 1036, 1057, 1059, 1065, 1081, 1137], "q = (1/2, 1/2, 1/2)": [41, 52, 53, 68, 73, 77, 83, 85, 114, 124, 124, 129, 136, 141, 146, 152, 167, 184, 266, 276, 284, 296, 396, 410, 452, 454, 514, 523, 552, 566, 630, 635, 636, 644, 936, 940, 1050, 1059, 1067, 1071, 1078, 1087], "q = (1, 0, 1/2)": [44, 44, 64, 64, 73, 73, 89, 89, 128, 128, 129, 129, 140, 140, 146, 146, 183, 183, 245, 245, 314, 314, 396, 396, 461, 461, 526, 526, 565, 565, 621, 621, 640, 640, 938, 938, 1043, 1043, 1069, 1069, 1107, 1107]}, "dispersion_cm-1": {"(ζ, 0, 0)": {"ζ = 0": [0, 0, 0, 58, 63, 74, 84, 86, 102, 109, 129, 136, 137, 141, 145, 151, 156, 183, 283, 284, 293, 297, 395, 407, 459, 461, 512, 522, 564, 569, 628, 630, 634, 645, 938, 941, 1037, 1044, 1045, 1052, 1125, 1139], "ζ = 1/2*": [36, 42, 44, 64, 70, 71, 80, 86, 120, 127, 129, 132, 136, 141, 150, 153, 174, 184, 243, 248, 314, 319, 394, 395, 459, 463, 524, 525, 556, 572, 624, 625, 634, 644, 937, 940, 1036, 1043, 1059, 1064, 1097, 1137], "ζ = 1": [38, 39, 58, 60, 73, 82, 92, 97, 116, 126, 129, 129, 137, 138, 152, 153, 158, 180, 280, 280, 287, 293, 393, 403, 458, 461, 519, 533, 553, 575, 629, 630, 631, 636, 938, 938, 1036, 1057, 1059, 1065, 1081, 1137]}, "(0, ζ, 0)": {"ζ = 0": [0, 0, 0, 56, 63, 75, 84, 86, 109, 124, 128, 129, 136, 137, 141, 151, 154, 186, 284, 290, 291, 297, 395, 401, 459, 461, 513, 522, 551, 564, 627, 634, 643, 645, 939, 941, 1035, 1044, 1051, 1052, 1087, 1125], "ζ = 1/2*": [31, 37, 60, 60, 74, 82, 90, 90, 116, 122, 126, 132, 134, 143, 144, 152, 160, 184, 265, 279, 284, 295, 396, 410, 452, 456, 513, 524, 552, 565, 627, 636, 637, 643, 937, 941, 1049, 1055, 1068, 1069, 1082, 1085], "ζ = 1": [38, 39, 58, 60, 73, 82, 92, 97, 116, 126, 129, 129, 137, 138, 152, 153, 158, 180, 280, 280, 287, 293, 393, 403, 458, 461, 519, 533, 553, 575, 629, 630, 631, 636, 938, 938, 1036, 1057, 1059, 1065, 1081, 1137]}, "(0, 0, ζ)": {"ζ = 0": [0, 0, 0, 63, 65, 74, 84, 86, 102, 109, 129, 129, 136, 137, 141, 151, 155, 183, 283, 284, 294, 297, 395, 407, 459, 461, 512, 522, 556, 564, 630, 634, 645, 646, 938, 941, 1038, 1044, 1045, 1052, 1123, 1125], "ζ = 1/4*": [16, 18, 40, 52, 59, 76, 85, 90, 99, 114, 130, 131, 137, 137, 144, 154, 158, 187, 255, 266, 307, 316, 392, 402, 460, 461, 516, 523, 557, 563, 628, 631, 647, 648, 938, 940, 1037, 1040, 1049, 1053, 1123, 1124], "ζ = 1/2": [35, 35, 36, 36, 72, 72, 81, 81, 110, 110, 131, 131, 137, 137, 157, 157, 175, 175, 245, 245, 319, 319, 393, 393, 461, 461, 522, 522, 560, 560, 627, 627, 649, 649, 939, 939, 1037, 1037, 1053, 1053, 1124, 1124]}}, "density_of_states": {"bin_width_cm-1": 100, "percent_of_modes": [19, 24, 7, 6, 6, 10, 10, 0, 0, 5, 13, 2]}, "mean_frequency_cm-1": 423, "mean_frequency_by_element_cm-1": {"Cu": 138, "S": 649, "O": 509}, "debye_temperature_of_the_mean_frequency_K": 812, "widest_gap_cm-1": 286, "branch_groups": [{"branches": 18, "range_cm-1": [0, 191], "kinetic_energy_percent": {"Cu": 57, "O": 35}}, {"branches": 4, "range_cm-1": [242, 321], "kinetic_energy_percent": {"O": 66, "Cu": 23, "S": 11}}, {"branches": 2, "range_cm-1": [389, 410], "kinetic_energy_percent": {"O": 61, "Cu": 28, "S": 11}}, {"branches": 2, "range_cm-1": [452, 463], "kinetic_energy_percent": {"O": 92}}, {"branches": 2, "range_cm-1": [512, 533], "kinetic_energy_percent": {"O": 92}}, {"branches": 2, "range_cm-1": [550, 575], "kinetic_energy_percent": {"O": 78, "S": 22}}, {"branches": 4, "range_cm-1": [621, 650], "kinetic_energy_percent": {"O": 81, "S": 15}}, {"branches": 2, "range_cm-1": [936, 942], "kinetic_energy_percent": {"O": 99}}, {"branches": 6, "range_cm-1": [1034, 1145], "kinetic_energy_percent": {"O": 56, "S": 44}}], "zero_point_energy_meV_per_atom": 78.7, "vibrational_free_energy_meV_per_atom": {"50 K": 78, "100 K": 75, "200 K": 61, "298 K": 41, "600 K": -55, "1000 K": -236}, "vibrational_entropy_J_per_K_mol_atoms": {"50 K": 3.4, "100 K": 8.6, "200 K": 16.9, "298 K": 23.3, "600 K": 37.2, "1000 K": 49.0}, "isochoric_heat_capacity_J_per_K_mol_atoms": {"50 K": 5.4, "100 K": 9.6, "200 K": 14.4, "298 K": 17.5, "600 K": 22.0, "1000 K": 23.7}, "isochoric_specific_heat_at_298_K_J_per_g_K": 0.549, "mean_on_site_force_constant_N_per_m": {"Cu": 120, "S": 1108, "O": 346}, "rms_displacement_along_one_axis_at_298_K_Å": null, "rms_displacement_along_one_axis_at_0_K_Å": null, "rms_displacement_by_axis_at_298_K_Å": null}, "measured": ["Measured on Cu2SO4 (Fddd): standard entropy 43.6 cal/(mol K) (298 K)."], "structure": {"cell": {"a": 9.125, "b": 4.644, "c": 9.672, "beta": 117.71}, "sites": [["Cu", "8f", 0.2298, 0.047, 0.083], ["S", "4e", 0, 0.9446, 0.25], ["O", "8f", 0.0783, 0.1337, 0.39], ["O", "8f", 0.1266, 0.238, 0.7353]], "relaxed_in": "r²SCAN", "starting_structure": "a calculated one from the Open Quantum Materials Database"}, "ground_state": {"method": "r²SCAN", "program": "dft", "energy_above_hull_meV_per_atom": 101, "magnetic_order": "none"}, "notes_on_the_results": {"notes": ["No mode is imaginary at the wavevectors that were calculated. Between them the interpolation dips to 13i cm⁻¹ in a few modes, which is probably its own error. Calculated directly at q = (1/8, 1/8, 1/8), where it gave 13i, the lowest mode is 16 cm⁻¹.", "The zone's boundary is listed only where a wave doubles the cell. The softest mode there has 50% of its kinetic energy on Cu, 34% on O and 17% on S.", "The displacements are unsettled and may be far off, and the sums at 50 to 200 K are less sure than the rest, since they rest on the longest waves, which the interpolation makes too soft.", "The remaining notes are on the crystal's structure and ground state.", "Another structure of this formula, one from the Materials Project in space group Fddd, lies 27 meV per atom below the crystal."]}, "run_times": {"this_property": ["r²SCAN single point, 121 runs: from 10 s (14 atoms, 168 k-points) to 98 s (112 atoms, 18 k-points) on 16 vCPUs (AMD EPYC), summing to 64 min.", "r²SCAN single point (14 atoms, 144 k-points): 24 s on 4 vCPUs (AMD EPYC).", "r²SCAN DFPT permittivity and Born charges with their ground state (14 atoms, 100 k-points, further k-points of its own for the field's response): 40 s on 16 vCPUs (AMD EPYC).", "phonopy, phonon spectrum and thermal properties from given force constants (14 atoms): 19 s on 4 vCPUs (Intel Xeon).", "phonopy, phonon density of states from given force constants (14 atoms): 9 s on 4 vCPUs (Intel Xeon).", "phonopy, phonon dispersion from given force constants (14 atoms): 2 s on 4 vCPUs (Intel Xeon).", "Together these used 17 vCPU-hours."]}}